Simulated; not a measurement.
{"formula": "Sr2PdAg2", "space_group": "C2/m", "property": "orbital make-up of the electronic states", "method": {"name": "r²SCAN, with Löwdin's projections of the states", "program": "our DFT code", "known_error": "In our tests on 61 crystals, our DFT code and VASP agreed within 0.05 eV on a centre and 1 point on a share nine times in ten, but another choice of orbitals often changes a share by 10 to 60% of itself, and typically moves a centre by 0.1 eV, or by 0.3 for an early metal's d and 0.7 for a metal's p."}, "notes": ["Our DFT code projects the states on free atoms' orbitals, made orthogonal by Löwdin's method, and our own script averages over energy, so counts and shares are approximate.", "A shell's centre is the mean energy of the middle 80% of its filled states, over all its element's atoms, and its marks are the means around their 10% and 90% points. Its count includes its share of the bonds, so a formally empty shell has one too.", "Energies are from the Fermi level, and states are counted down to −12 eV. A shell may have gaps between its marks, so its centre is a mean and needn't be a level. Weight in a distant band can pull a mark far out, and the centre too.", "Densities of states are of both spins, and are converged to about 5%, except beside narrow peaks and in dips. Those at the Fermi level are averaged over about 0.1 eV, so beside a steep edge they take in its tail.", "The empty d shell of Sr is projected on for the shares, and not for the counts.", "The d shell of Sr is wide enough to take in part of the neighbours' states, so its weight at the Fermi level can be too high."], "caution": "Some of these results are doubtful; see the notes after them.", "values": {"filled_shells": {"Pd 4d": {"electrons_per_atom": 9.7, "centre_eV": -2.32, "lower_mark_eV": -3.7, "upper_mark_eV": -1.8}, "Ag 4d": {"electrons_per_atom": 9.9, "centre_eV": -4.89, "lower_mark_eV": -5.4, "upper_mark_eV": -4.1}}, "states_at_the_fermi_level_per_eV_per_atom": 0.39, "mean_states_per_eV_per_atom_in_ranges_from_the_fermi_level": {"−1.5 to 0 eV": 0.38, "−0.3 to 0 eV": 0.43, "0 to 0.3 eV": 0.4, "0 to 1.5 eV": 0.53}, "shares_at_the_fermi_level_percent": {"Sr 4d": 45, "Pd 4d": 7, "Ag 4d": 3, "the rest": 45}, "states_at_the_fermi_level_per_eV_per_atom_of_its_element": {"Sr 4d": 0.44, "Pd 4d": 0.13, "Ag 4d": 0.026}}, "structure": {"cell": {"a": 11.273, "b": 4.545, "c": 11.751, "beta": 116.51}, "sites": [["Sr", "4i", 0.0273, 0, 0.3476], ["Sr", "4i", 0.1994, 0, 0.1243], ["Pd", "4i", 0.2804, 0, 0.669], ["Ag", "4i", 0.359, 0, 0.4399], ["Ag", "4i", 0.4844, 0, 0.112]], "relaxed_in": "r²SCAN", "starting_structure": "a calculated one from the Alexandria database"}, "ground_state": {"method": "r²SCAN", "program": "our DFT code", "energy_above_hull_meV_per_atom": 38, "magnetic_order": "none"}, "notes_on_the_results": {"notes": ["Within 1.5 eV of the Fermi level the density of states, per eV and atom and averaged over about 0.1 eV, is highest (0.82) at the upper end of that range. Within 1.5 eV of the Fermi level it is lowest (0.25) at −0.75 eV.", "The rest of the states lies in shells that aren't named, such as most elements' outer s, or in no orbital, as between the atoms. At the Fermi level it is so large that the named shells are a poor description. Most metals' empty p shells aren't projected on, so their neighbours' counts and shares take in part of that weight."]}, "run_times": {"this_property": ["Our DFT code, r²SCAN single point with density of states, 2 runs (10 atoms, 9×9×9 k-mesh, 16×16×16 k-mesh for the density of states): 2.2 to 2.9 min each on 16 vCPUs (AMD EPYC).", "Of these, the runs added for the analysis of the shells (methods run: r²SCAN) used 36 vCPU-minutes.", "Of these, the runs added for the analysis of the Fermi level (methods run: r²SCAN) used 46 vCPU-minutes.", "A calculation may also rest on runs that weren't added for it."]}}